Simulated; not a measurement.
{"subject": "A step of wet etching: the Si–O bond of SiF₃–OAl(OH)₃⁻, attacked in water by HF, with 3 further water molecules", "context": "The cluster is a free molecule that stands for one site of a silicate of Al, with no lattice to hold it. A metal starts with at most four neighbours here, fewer than it has in many solids, and so may react far more easily than its film. Its levels include its uptake of water, which is taken to be fast, so they aren't like for like with a nonmetal's. It can take up only the case's own few waters, which it shares with any second metal, so it may still have too few. The etchant is met in dilute HF. Clusters and etchants are crossed systematically, so this needn't be a workable etch, and one step's rate isn't a film's etch rate.", "cluster_smiles": "[OH][Al-]([OH])([OH])[O:2][Si:1](F)(F)F", "etchant_smiles": "[FH:3]", "numbered_atoms": "1 is the centre, 2 leaves it, and 3 or an atom like it attacks. Protons on N, O, S and halogens are free to move, so the names are of the starting forms.", "total_charge": -1, "method": {"search": "A learned potential (OrbMol-v2), with a correction for the solvent that we fitted to DFT, searched at random for the complexes, intermediates and saddles, with protons passing directly or by way of the other molecules. It kept only paths on which the named etchant breaks the named bond, though a water may bind the centre too, and which leave the cluster's other bonds whole. So an attack by another of the molecules, on another bond or on a capping group may be faster. It also left out structures with a further bridge to a metal, which can be much lower. Most of that search ran on a quicker network that we taught to copy the potential, which then refined the lowest. A second search tried more of the waters on each metal, and other ways of sharing them and their protons, at the minima and saddles of the likelier paths, and a third did so again at those that then seemed to decide the barrier. DFT converged those that seemed clearly lower, and ωB97M-V chose among them. B3LYP-D4 binds each of a metal's ligands about 10 kJ/mol more weakly than ωB97M-V. That, and its liking for H₃O⁺, were then allowed for in choosing those forms, the paths and the side wells. All structures are closed shells, so no path by way of radicals, or of the solid's own electrons and holes, was searched.", "structures_and_vibrations": "B3LYP-D4 in PySCF, in a C-PCM continuum of water with SMD's radii (but at least 2 Å for metals), then converged the lowest candidates, followed each saddle downhill to both its ends by relaxations in short steps, and gave the vibrations, by differences of its forces. Its basis is def2-SVP on H to F, and def2-TZVP on heavier atoms without the main groups' f functions, with diffuse functions on N, chalcogens and halogens. Every structure, vibration and energy here is from DFT or beyond. ", "energies": "Final energies are single points by PySCF, in the def2-TZVPD basis with density fitting, in SMD's continuum of water at 25 °C, with SMD18's radii for Br and I and at least 2 Å for each metal. Elements past Kr have def2's scalar-relativistic core potentials, and there is no other relativity, no spin–orbit coupling and no counterpoise correction. The second continuum is C-PCM, with 1.2 times the van der Waals radii (1.32 Å for H, and at least 2.4 Å for metals) and no surface tensions. The values in a vacuum are on the same structures. There most ions with two or more negative charges don't bind their last electrons, which only the basis holds in. CCSD(T) is a composite estimate of its basis limit in a vacuum, with ωB97M-V's solvation energy added: Hartree–Fock in quadruple zeta, MP2's correlation extrapolated from triple and quadruple zeta (both by PySCF), and Psi4's DLPNO-CCSD(T) less its local MP2 in triple zeta, with its normal cut-offs, but for a tight one on pairs and looser ones on triples. The bases are jun-cc-pV(n+d)Z for H, B to F and Al to Cl, cc-pwCVnZ for the d block, and aug-cc-pwCVnZ less its highest diffuse shell for the heavier p block, with core potentials from Cu on. The d block's outer cores and the heavier p block's d shells are correlated, and other cores are frozen. On 14 small reactions of ours, the local approximation was 0.014 eV (0.6% of their mean size) from canonical CCSD(T) on average, and at most 0.04 eV (3%), and bound every complex a little too weakly.", "charges_and_bond_orders": "Charges, Wiberg's bond orders (both in intrinsic atomic orbitals) and frontier levels are ωB97M-V's in SMD. Atoms are numbered by their lines in that point's own structure, and angles are in degrees.", "free_energies": "A free energy adds to each method's energy the zero-point and thermal terms of a rigid rotor and harmonic oscillator, with Grimme's free-rotor entropy for soft modes, at 1 mol/L. Each state is the lowest arrangement that was found for it, with no symmetry number or entropy of conformers, so values are for one bond. Changes of conformer and of hydrogen bonds, the moves of protons away from an intermediate's centre or within the reactants' and products' complexes, and a metal's uptake of water are all taken to be fast.", "barriers_and_rates": "The barrier is the largest rise in free energy along the path, from the separate reactants, their complex, or any intermediate that is reached before that rise's top. B3LYP-D4, with estimated thermal terms, judges which minima off the path are so reached. But where such a minimum seemed deep enough to raise the barrier, and its way in lay within about 30 kJ/mol of that top, ωB97M-V at 25 °C settles it for all methods. Every method's barrier is along the path that is lowest by ωB97M-V, which needn't be its own lowest. Rates are Eyring's, with no tunnelling or recrossing. The continuum is that of pure water at 25 °C at every temperature, which is a rough stand-in for a hot or concentrated bath, and its own entropy is counted in the energy. Bringing molecules together costs a gas's entropy here, so a barrier from the separate reactants probably grows too fast with temperature, by roughly 15 kJ/mol in 100 K, and these rates give no reliable activation energy."}, "known_errors": "These calculations missed their check against measurements, in every method. On 31 measured rates of molecules in water, ωB97M-V's barriers are 13 kJ/mol (17%) off on average, which is over a hundredfold in rate. It orders 49 of 53 clearly different pairs of molecules' rates rightly, but its differences are about as far off as the measured ones are large. Against 19 etch rates of Si, Ge and their compounds, each taken as one site's barrier, it's 27 kJ/mol (30%) off, and orders only 16 of 21 clear pairs rightly, so it doesn't predict selectivities. Its 22 activation energies are 30 kJ/mol (51%) too low on average. No molecule tested an oxidation, fluoride's attack on Si, or any bond of Si or Ge but Si–O, and nothing tested HfO₂, ZrO₂, a low-k film or any III–V compound but AlN. For Si–O bonds, ωB97M-V's barriers are 13 kJ/mol (19%) too high on average for four methylsiloxanes with H₃O⁺ and OH⁻, but 30 (30%) too low against six etch rates of silica. In our own tests, three new searches in place of the one, with an earlier and less thorough way of following them up, moved 102 barriers by 4 kJ/mol (6%) on average, 13 of them by over 10, and by at most 26. Converging and vibrating the structures again in a triple-zeta basis on every atom moved 21 smaller cases' barriers by 1.2 kJ/mol (1.4%) on average, and by at most 4. The forces leave out the grid's response. Adding it, on a finer grid, moved 34 structures' free energies by 0.3 kJ/mol on average (0.4% of a typical barrier), and by at most 3.", "separate_reactants": {"about": "The zero of every level is the cluster alone at 1 mol/L, and the etchant together with its waters at 1 mol/L, each in the continuum. Its metal has taken up no more water there, so the other levels include any that it then binds.", "cluster": {"centre": "Si6", "centre's_charge": 2.12, "centre's_neighbours": [{"atoms": "Si6–O5", "group": "O(Al), which leaves", "length_ang": 1.558, "bond_order": 0.91, "charge": -1.07, "hydrogen_bonds_accepted": 0}, {"atoms": "Si6–F7", "group": "F", "length_ang": 1.598, "bond_order": 0.64, "charge": -0.58, "hydrogen_bonds_accepted": 0, "angle_from_the_leaving_atom": 114}, {"atoms": "Si6–F8", "group": "F", "length_ang": 1.596, "bond_order": 0.64, "charge": -0.58, "hydrogen_bonds_accepted": 0, "angle_from_the_leaving_atom": 113}, {"atoms": "Si6–F9", "group": "F", "length_ang": 1.598, "bond_order": 0.64, "charge": -0.58, "hydrogen_bonds_accepted": 0, "angle_from_the_leaving_atom": 114}], "highest_filled_eV": -10.439, "lowest_empty_eV": 0.563}, "etchant_with_its_waters": {"molecules": "HF + 3 H₂O", "highest_filled_eV": -11.694}}, "mechanism": "associative: the centre takes a new group, and the bond breaks afterwards", "lowest_path_found": [{"point": "the reactants' complex", "molecules": "AlSiH₃O₄F₃⁻ + HF + 3 H₂O", "free_energy_at_25_C_kJ_per_mol": {"ωB97M-V": 4.4, "PBE0-D3(BJ)": -2.1, "r²SCAN-D4": -5.4, "LC-ωPBE-D3(BJ)": 1.8, "ωB97M-V in C-PCM": -1.1}, "energy_without_thermal_terms_by_ωB97M-V_kJ_per_mol": -54.9, "centre": "Si6", "centre's_charge": 2.11, "centre's_neighbours": [{"atoms": "Si6–O5", "group": "O(Al), which leaves", "length_ang": 1.559, "bond_order": 0.9, "charge": -1.06, "hydrogen_bonds_accepted": 0}, {"atoms": "Si6–F7", "group": "F", "length_ang": 1.595, "bond_order": 0.65, "charge": -0.57, "hydrogen_bonds_accepted": 0, "angle_from_the_leaving_atom": 113}, {"atoms": "Si6–F8", "group": "F", "length_ang": 1.596, "bond_order": 0.64, "charge": -0.57, "hydrogen_bonds_accepted": 0, "angle_from_the_leaving_atom": 114}, {"atoms": "Si6–F9", "group": "F", "length_ang": 1.595, "bond_order": 0.64, "charge": -0.57, "hydrogen_bonds_accepted": 0, "angle_from_the_leaving_atom": 115}]}, {"point": "saddle 1", "what": "Between the two ends of its descents, Si6–F10 forms.", "unstable_mode_per_cm": "118i", "that_mode_mostly_changes": ["Si6–F10"], "free_energy_at_25_C_kJ_per_mol": {"ωB97M-V": 20.3, "PBE0-D3(BJ)": 20.7, "r²SCAN-D4": 11.4, "LC-ωPBE-D3(BJ)": 23.4, "ωB97M-V in C-PCM": 16.2}, "energy_without_thermal_terms_by_ωB97M-V_kJ_per_mol": -51.3, "centre": "Si6", "centre's_charge": 2.07, "centre's_neighbours": [{"atoms": "Si6–O5", "group": "O(Al), which leaves", "length_ang": 1.576, "bond_order": 0.86, "charge": -1.06, "hydrogen_bonds_accepted": 0}, {"atoms": "Si6–F7", "group": "F", "length_ang": 1.631, "bond_order": 0.59, "charge": -0.61, "hydrogen_bonds_accepted": 0, "angle_from_the_leaving_atom": 104}, {"atoms": "Si6–F8", "group": "F", "length_ang": 1.603, "bond_order": 0.63, "charge": -0.58, "hydrogen_bonds_accepted": 0, "angle_from_the_leaving_atom": 119}, {"atoms": "Si6–F9", "group": "F", "length_ang": 1.602, "bond_order": 0.63, "charge": -0.58, "hydrogen_bonds_accepted": 0, "angle_from_the_leaving_atom": 120}, {"atoms": "Si6–F10", "group": "F", "length_ang": 2.35, "bond_order": 0.17, "charge": -0.65, "hydrogen_bonds_accepted": 2, "angle_from_the_leaving_atom": 85}]}, {"point": "intermediate 1", "what": "an adduct", "molecules": "AlSiH₄O₄F₄⁻ + 3 H₂O", "free_energy_at_25_C_kJ_per_mol": {"ωB97M-V": -11.0, "PBE0-D3(BJ)": -9.0, "r²SCAN-D4": -16.2, "LC-ωPBE-D3(BJ)": -8.8, "ωB97M-V in C-PCM": -11.1}, "energy_without_thermal_terms_by_ωB97M-V_kJ_per_mol": -88.3, "centre": "Si6", "centre's_charge": 2.03, "centre's_neighbours": [{"atoms": "Si6–O5", "group": "O(Al), which leaves", "length_ang": 1.61, "bond_order": 0.78, "charge": -1.08, "hydrogen_bonds_accepted": 0}, {"atoms": "Si6–F7", "group": "F", "length_ang": 1.644, "bond_order": 0.58, "charge": -0.61, "hydrogen_bonds_accepted": 0, "angle_from_the_leaving_atom": 122}, {"atoms": "Si6–F8", "group": "F", "length_ang": 1.725, "bond_order": 0.49, "charge": -0.63, "hydrogen_bonds_accepted": 1, "angle_from_the_leaving_atom": 95}, {"atoms": "Si6–F9", "group": "F", "length_ang": 1.638, "bond_order": 0.59, "charge": -0.6, "hydrogen_bonds_accepted": 0, "angle_from_the_leaving_atom": 119}, {"atoms": "Si6–F10", "group": "F", "length_ang": 1.735, "bond_order": 0.48, "charge": -0.62, "hydrogen_bonds_accepted": 1, "angle_from_the_leaving_atom": 94}]}, {"point": "saddle 2", "what": "Between the two ends of its descents, H19 moves from O11 to O13 and H23 moves from O13 to O5.", "unstable_mode_per_cm": "388i", "that_mode_mostly_changes": ["O5–H23", "O13–H23"], "free_energy_at_25_C_kJ_per_mol": {"ωB97M-V": 6.6, "PBE0-D3(BJ)": 3.6, "r²SCAN-D4": -6.9, "LC-ωPBE-D3(BJ)": 5.1, "ωB97M-V in C-PCM": 5.6}, "energy_without_thermal_terms_by_ωB97M-V_kJ_per_mol": -57.9, "centre": "Si6", "centre's_charge": 2.05, "centre's_neighbours": [{"atoms": "Si6–O5", "group": "O(Al), which leaves", "length_ang": 1.661, "bond_order": 0.67, "charge": -0.98, "hydrogen_bonds_accepted": 1}, {"atoms": "Si6–F7", "group": "F", "length_ang": 1.707, "bond_order": 0.5, "charge": -0.62, "hydrogen_bonds_accepted": 0, "angle_from_the_leaving_atom": 91}, {"atoms": "Si6–F8", "group": "F", "length_ang": 1.638, "bond_order": 0.6, "charge": -0.6, "hydrogen_bonds_accepted": 0, "angle_from_the_leaving_atom": 121}, {"atoms": "Si6–F9", "group": "F", "length_ang": 1.637, "bond_order": 0.59, "charge": -0.6, "hydrogen_bonds_accepted": 0, "angle_from_the_leaving_atom": 121}, {"atoms": "Si6–F10", "group": "F", "length_ang": 1.688, "bond_order": 0.53, "charge": -0.65, "hydrogen_bonds_accepted": 0, "angle_from_the_leaving_atom": 92}], "other_changing_bonds": [{"atoms": "O5–H23", "length_ang": 1.272, "bond_order": 0.34}, {"atoms": "O11–H19", "length_ang": 1.512, "bond_order": 0.2}, {"atoms": "O13–H19", "length_ang": 1.038, "bond_order": 0.63}, {"atoms": "O13–H23", "length_ang": 1.155, "bond_order": 0.47}]}, {"point": "intermediate 2", "what": "an adduct", "molecules": "AlSiH₄O₄F₄⁻ + 3 H₂O", "free_energy_at_25_C_kJ_per_mol": {"ωB97M-V": -2.7, "PBE0-D3(BJ)": -0.4, "r²SCAN-D4": -9.3, "LC-ωPBE-D3(BJ)": -0.7, "ωB97M-V in C-PCM": -6.4}, "energy_without_thermal_terms_by_ωB97M-V_kJ_per_mol": -73.9, "centre": "Si6", "centre's_charge": 2.07, "centre's_neighbours": [{"atoms": "Si6–O5", "group": "OH(Al), which leaves", "length_ang": 1.694, "bond_order": 0.6, "charge": -0.88, "hydrogen_bonds_accepted": 0}, {"atoms": "Si6–F7", "group": "F", "length_ang": 1.674, "bond_order": 0.54, "charge": -0.64, "hydrogen_bonds_accepted": 0, "angle_from_the_leaving_atom": 90}, {"atoms": "Si6–F8", "group": "F", "length_ang": 1.689, "bond_order": 0.51, "charge": -0.61, "hydrogen_bonds_accepted": 0, "angle_from_the_leaving_atom": 88}, {"atoms": "Si6–F9", "group": "F", "length_ang": 1.628, "bond_order": 0.61, "charge": -0.6, "hydrogen_bonds_accepted": 0, "angle_from_the_leaving_atom": 121}, {"atoms": "Si6–F10", "group": "F", "length_ang": 1.629, "bond_order": 0.61, "charge": -0.6, "hydrogen_bonds_accepted": 0, "angle_from_the_leaving_atom": 121}]}, {"point": "saddle 3", "what": "Between the two ends of its descents, Si6–O12 forms.", "unstable_mode_per_cm": "83i", "that_mode_mostly_changes": ["Si6–O12"], "free_energy_at_25_C_kJ_per_mol": {"ωB97M-V": 8.4, "PBE0-D3(BJ)": 15.7, "r²SCAN-D4": 4.6, "LC-ωPBE-D3(BJ)": 12.7, "ωB97M-V in C-PCM": 3.9}, "energy_without_thermal_terms_by_ωB97M-V_kJ_per_mol": -59.8, "centre": "Si6", "centre's_charge": 2.06, "centre's_neighbours": [{"atoms": "Si6–O5", "group": "OH(Al), which leaves", "length_ang": 1.721, "bond_order": 0.57, "charge": -0.88, "hydrogen_bonds_accepted": 0}, {"atoms": "Si6–F7", "group": "F", "length_ang": 1.678, "bond_order": 0.52, "charge": -0.6, "hydrogen_bonds_accepted": 0, "angle_from_the_leaving_atom": 87}, {"atoms": "Si6–F8", "group": "F", "length_ang": 1.644, "bond_order": 0.59, "charge": -0.6, "hydrogen_bonds_accepted": 0, "angle_from_the_leaving_atom": 146}, {"atoms": "Si6–F9", "group": "F", "length_ang": 1.626, "bond_order": 0.59, "charge": -0.6, "hydrogen_bonds_accepted": 0, "angle_from_the_leaving_atom": 108}, {"atoms": "Si6–F10", "group": "F", "length_ang": 1.667, "bond_order": 0.55, "charge": -0.63, "hydrogen_bonds_accepted": 0, "angle_from_the_leaving_atom": 89}, {"atoms": "Si6–O12", "group": "OH₂", "length_ang": 3.011, "bond_order": 0.06, "charge": -0.82, "hydrogen_bonds_accepted": 0, "angle_from_the_leaving_atom": 72}]}, {"point": "intermediate 3", "what": "an adduct", "molecules": "AlSiH₆O₅F₄⁻ + 2 H₂O", "free_energy_at_25_C_kJ_per_mol": {"ωB97M-V": -12.3, "PBE0-D3(BJ)": -5.1, "r²SCAN-D4": -16.1, "LC-ωPBE-D3(BJ)": -11.2, "ωB97M-V in C-PCM": -15.2}, "energy_without_thermal_terms_by_ωB97M-V_kJ_per_mol": -89.5, "centre": "Si6", "centre's_charge": 2.0, "centre's_neighbours": [{"atoms": "Si6–O5", "group": "OH(Al), which leaves", "length_ang": 1.857, "bond_order": 0.42, "charge": -0.85, "hydrogen_bonds_accepted": 0}, {"atoms": "Si6–F7", "group": "F", "length_ang": 1.684, "bond_order": 0.53, "charge": -0.64, "hydrogen_bonds_accepted": 0, "angle_from_the_leaving_atom": 88}, {"atoms": "Si6–F8", "group": "F", "length_ang": 1.683, "bond_order": 0.53, "charge": -0.64, "hydrogen_bonds_accepted": 0, "angle_from_the_leaving_atom": 179}, {"atoms": "Si6–F9", "group": "F", "length_ang": 1.678, "bond_order": 0.52, "charge": -0.64, "hydrogen_bonds_accepted": 0, "angle_from_the_leaving_atom": 89}, {"atoms": "Si6–F10", "group": "F", "length_ang": 1.687, "bond_order": 0.51, "charge": -0.65, "hydrogen_bonds_accepted": 0, "angle_from_the_leaving_atom": 88}, {"atoms": "Si6–O12", "group": "OH₂", "length_ang": 1.843, "bond_order": 0.43, "charge": -0.72, "hydrogen_bonds_accepted": 0, "angle_from_the_leaving_atom": 89}]}, {"point": "saddle 4", "what": "Between the two ends of its descents, H21 moves from O13 to O4.", "unstable_mode_per_cm": "467i", "that_mode_mostly_changes": ["O4–H21", "O13–H21"], "free_energy_at_25_C_kJ_per_mol": {"ωB97M-V": -9.9, "PBE0-D3(BJ)": -5.6, "r²SCAN-D4": -17.5, "LC-ωPBE-D3(BJ)": -10.1, "ωB97M-V in C-PCM": -12.8}, "energy_without_thermal_terms_by_ωB97M-V_kJ_per_mol": -81.8, "note": "By ωB97M-V, with the thermal terms, it lies under a neighbouring minimum, and so is no barrier from that side.", "centre": "Si6", "centre's_charge": 2.0, "centre's_neighbours": [{"atoms": "Si6–O5", "group": "OH(Al), which leaves", "length_ang": 1.868, "bond_order": 0.42, "charge": -0.86, "hydrogen_bonds_accepted": 0}, {"atoms": "Si6–F7", "group": "F", "length_ang": 1.682, "bond_order": 0.53, "charge": -0.64, "hydrogen_bonds_accepted": 0, "angle_from_the_leaving_atom": 88}, {"atoms": "Si6–F8", "group": "F", "length_ang": 1.696, "bond_order": 0.49, "charge": -0.61, "hydrogen_bonds_accepted": 1, "angle_from_the_leaving_atom": 88}, {"atoms": "Si6–F9", "group": "F", "length_ang": 1.681, "bond_order": 0.53, "charge": -0.64, "hydrogen_bonds_accepted": 0, "angle_from_the_leaving_atom": 179}, {"atoms": "Si6–F10", "group": "F", "length_ang": 1.69, "bond_order": 0.52, "charge": -0.65, "hydrogen_bonds_accepted": 0, "angle_from_the_leaving_atom": 88}, {"atoms": "Si6–O13", "group": "OH₂", "length_ang": 1.824, "bond_order": 0.46, "charge": -0.77, "hydrogen_bonds_accepted": 0, "angle_from_the_leaving_atom": 88}], "other_changing_bonds": [{"atoms": "O4–H21", "length_ang": 1.252, "bond_order": 0.37}, {"atoms": "O13–H21", "length_ang": 1.165, "bond_order": 0.46}]}, {"point": "intermediate 4", "what": "an adduct", "molecules": "AlSiH₆O₅F₄⁻ + 2 H₂O", "free_energy_at_25_C_kJ_per_mol": {"ωB97M-V": -4.9, "PBE0-D3(BJ)": 0.8, "r²SCAN-D4": -9.5, "LC-ωPBE-D3(BJ)": -3.9, "ωB97M-V in C-PCM": -5.3}, "energy_without_thermal_terms_by_ωB97M-V_kJ_per_mol": -84.5, "centre": "Si6", "centre's_charge": 1.98, "centre's_neighbours": [{"atoms": "Si6–O5", "group": "OH(Al), which leaves", "length_ang": 1.903, "bond_order": 0.39, "charge": -0.86, "hydrogen_bonds_accepted": 0}, {"atoms": "Si6–F7", "group": "F", "length_ang": 1.697, "bond_order": 0.52, "charge": -0.65, "hydrogen_bonds_accepted": 0, "angle_from_the_leaving_atom": 85}, {"atoms": "Si6–F8", "group": "F", "length_ang": 1.688, "bond_order": 0.53, "charge": -0.65, "hydrogen_bonds_accepted": 0, "angle_from_the_leaving_atom": 177}, {"atoms": "Si6–F9", "group": "F", "length_ang": 1.709, "bond_order": 0.48, "charge": -0.62, "hydrogen_bonds_accepted": 1, "angle_from_the_leaving_atom": 88}, {"atoms": "Si6–F10", "group": "F", "length_ang": 1.699, "bond_order": 0.51, "charge": -0.65, "hydrogen_bonds_accepted": 0, "angle_from_the_leaving_atom": 88}, {"atoms": "Si6–O13", "group": "OH", "length_ang": 1.761, "bond_order": 0.54, "charge": -0.87, "hydrogen_bonds_accepted": 1, "angle_from_the_leaving_atom": 89}]}, {"point": "saddle 5", "what": "Between the two ends of its descents, Si6–O5 breaks.", "unstable_mode_per_cm": "89i", "that_mode_mostly_changes": ["O5–Si6"], "free_energy_at_25_C_kJ_per_mol": {"ωB97M-V": 19.5, "PBE0-D3(BJ)": 24.8, "r²SCAN-D4": 15.2, "LC-ωPBE-D3(BJ)": 24.4, "ωB97M-V in C-PCM": 17.3}, "energy_without_thermal_terms_by_ωB97M-V_kJ_per_mol": -55.3, "centre": "Si6", "centre's_charge": 2.04, "centre's_neighbours": [{"atoms": "Si6–O5", "group": "OH(Al), which leaves", "length_ang": 2.896, "bond_order": 0.06, "charge": -0.96, "hydrogen_bonds_accepted": 0}, {"atoms": "Si6–F7", "group": "F", "length_ang": 1.65, "bond_order": 0.58, "charge": -0.61, "hydrogen_bonds_accepted": 0, "angle_from_the_leaving_atom": 71}, {"atoms": "Si6–F8", "group": "F", "length_ang": 1.634, "bond_order": 0.58, "charge": -0.61, "hydrogen_bonds_accepted": 0, "angle_from_the_leaving_atom": 175}, {"atoms": "Si6–F9", "group": "F", "length_ang": 1.688, "bond_order": 0.51, "charge": -0.61, "hydrogen_bonds_accepted": 1, "angle_from_the_leaving_atom": 86}, {"atoms": "Si6–F10", "group": "F", "length_ang": 1.684, "bond_order": 0.53, "charge": -0.64, "hydrogen_bonds_accepted": 0, "angle_from_the_leaving_atom": 84}, {"atoms": "Si6–O13", "group": "OH", "length_ang": 1.696, "bond_order": 0.65, "charge": -0.87, "hydrogen_bonds_accepted": 1, "angle_from_the_leaving_atom": 77}]}, {"point": "the products' complex", "molecules": "SiHOF₄⁻ + AlH₅O₄ + 2 H₂O", "free_energy_at_25_C_kJ_per_mol": {"ωB97M-V": 1.3, "PBE0-D3(BJ)": 2.4, "r²SCAN-D4": -4.1, "LC-ωPBE-D3(BJ)": 4.2, "ωB97M-V in C-PCM": 1.6}, "energy_without_thermal_terms_by_ωB97M-V_kJ_per_mol": -70.9, "centre": "Si6", "centre's_charge": 2.04, "centre's_neighbours": [{"atoms": "Si6–O5", "group": "OH(Al), which leaves", "length_ang": 3.826, "bond_order": 0, "charge": -0.94, "hydrogen_bonds_accepted": 1}, {"atoms": "Si6–F7", "group": "F", "length_ang": 1.637, "bond_order": 0.59, "charge": -0.61, "hydrogen_bonds_accepted": 0}, {"atoms": "Si6–F8", "group": "F", "length_ang": 1.683, "bond_order": 0.53, "charge": -0.65, "hydrogen_bonds_accepted": 0}, {"atoms": "Si6–F9", "group": "F", "length_ang": 1.74, "bond_order": 0.47, "charge": -0.61, "hydrogen_bonds_accepted": 1}, {"atoms": "Si6–F10", "group": "F", "length_ang": 1.649, "bond_order": 0.57, "charge": -0.59, "hydrogen_bonds_accepted": 1}, {"atoms": "Si6–O13", "group": "OH", "length_ang": 1.637, "bond_order": 0.77, "charge": -0.94, "hydrogen_bonds_accepted": 0}]}], "barrier": {"at_25_C_kJ_per_mol": {"ωB97M-V": 31.8, "PBE0-D3(BJ)": 33.8, "r²SCAN-D4": 31.5, "LC-ωPBE-D3(BJ)": 35.6, "ωB97M-V in C-PCM": 32.5}, "range_over_the_methods_kJ_per_mol": 4.1, "that_range_as_percent_of_ωB97M-V's_barrier": 13, "by_ωB97M-V_it_runs": "from intermediate 3 to saddle 5", "its_parts_by_ωB97M-V_kJ_per_mol": {"energy_in_a_vacuum": -0.2, "the_continuum": 34.4, "zero_point_energy": -1.2, "thermal_enthalpy": -0.5, "minus_T_times_entropy": -0.7}, "the_same_rise_by_the_structures'_B3LYP-D4_kJ_per_mol": 32.1}, "rates": [{"celsius": 25, "barrier_by_ωB97M-V_kJ_per_mol": 31.8, "log10_of_the_rate_per_second_with_1_mol_per_L_of_etchant": {"ωB97M-V": 7.2, "PBE0-D3(BJ)": 6.9, "r²SCAN-D4": 7.3, "LC-ωPBE-D3(BJ)": 6.6, "ωB97M-V in C-PCM": 7.1}}, {"celsius": 80, "barrier_by_ωB97M-V_kJ_per_mol": 31.9, "log10_of_the_rate_per_second_with_1_mol_per_L_of_etchant": {"ωB97M-V": 8.1, "PBE0-D3(BJ)": 7.4, "r²SCAN-D4": 8.2, "LC-ωPBE-D3(BJ)": 7.5, "ωB97M-V in C-PCM": 8.0}}], "another_path": {"mechanism": "associative: the centre takes a new group, and the bond breaks afterwards", "points": ["the reactants' complex", "saddle 1", "intermediate 1", "saddle 2", "intermediate 2", "saddle 3", "intermediate 3", {"point": "saddle 6", "what": "Between the two ends of its descents, Si6–O5 breaks and H19 moves from O11 to O3.", "unstable_mode_per_cm": "66i", "that_mode_mostly_changes": ["O5–Si6"], "free_energy_at_25_C_kJ_per_mol": {"ωB97M-V": 22.7, "PBE0-D3(BJ)": 28.9, "r²SCAN-D4": 18.3, "LC-ωPBE-D3(BJ)": 25.6, "ωB97M-V in C-PCM": 21.8}, "energy_without_thermal_terms_by_ωB97M-V_kJ_per_mol": -46.0, "centre": "Si6", "centre's_charge": 2.03, "centre's_neighbours": [{"atoms": "Si6–O5", "group": "OH(Al), which leaves", "length_ang": 2.803, "bond_order": 0.07, "charge": -0.91, "hydrogen_bonds_accepted": 1}, {"atoms": "Si6–F7", "group": "F", "length_ang": 1.683, "bond_order": 0.53, "charge": -0.64, "hydrogen_bonds_accepted": 0, "angle_from_the_leaving_atom": 87}, {"atoms": "Si6–F8", "group": "F", "length_ang": 1.638, "bond_order": 0.58, "charge": -0.61, "hydrogen_bonds_accepted": 0, "angle_from_the_leaving_atom": 175}, {"atoms": "Si6–F9", "group": "F", "length_ang": 1.66, "bond_order": 0.57, "charge": -0.61, "hydrogen_bonds_accepted": 0, "angle_from_the_leaving_atom": 73}, {"atoms": "Si6–F10", "group": "F", "length_ang": 1.679, "bond_order": 0.53, "charge": -0.63, "hydrogen_bonds_accepted": 0, "angle_from_the_leaving_atom": 82}, {"atoms": "Si6–O11", "group": "OH", "length_ang": 1.697, "bond_order": 0.64, "charge": -0.86, "hydrogen_bonds_accepted": 1, "angle_from_the_leaving_atom": 77}], "other_changing_bonds": [{"atoms": "O3–H19", "length_ang": 1.046, "bond_order": 0.6}, {"atoms": "O11–H19", "length_ang": 1.463, "bond_order": 0.21}]}, "the products' complex"], "barrier_at_25_C_kJ_per_mol": {"ωB97M-V": 35.0, "PBE0-D3(BJ)": 37.9, "r²SCAN-D4": 34.6, "LC-ωPBE-D3(BJ)": 36.9, "ωB97M-V in C-PCM": 37.1}}, "net_reaction": {"about": "That bond's reaction with the neutral reagent, between separate molecules in the continuum with no explicit water, each at 1 mol/L but for water, which is pure. Against eight measured equilibria, ωB97M-V's net reactions are 28 kJ/mol (109%) too favourable for the four in which HF replaces a borate's OH, and 6 (47%) off on average for the rest. Against the NBS tables (Wagman et al., J. Phys. Chem. Ref. Data 11, Suppl. 2, 1982), ωB97M-V in SMD hydrates a lone HF 14 kJ/mol (43%) too weakly, and a water 4 kJ/mol (16%) too strongly, which by itself makes the side with HF too high.", "smiles": "F + [OH][Al-]([OH])([OH])[O][Si](F)(F)F >> F[Si](F)(F)F + [OH][Al-]([OH])([OH])[OH]", "free_energy_at_25_C_kJ_per_mol": {"ωB97M-V": 29.8, "PBE0-D3(BJ)": 31.1, "r²SCAN-D4": 26.6, "LC-ωPBE-D3(BJ)": 33.4, "CCSD(T)": 28.3, "ωB97M-V in C-PCM": 38.6}, "energy_without_thermal_terms_by_ωB97M-V_kJ_per_mol": 39.2}, "starts_in_the_search": 10057, "series": ["SiF₃ bound to a metal through O, in which what changes is the group that leaves", "SiF₃–OAl(OH)₃⁻ with each etchant"], "structures_ang": {"the separate cluster": ["O 0.251 -2.319 -0.936", "Al 0.578 -0.609 -0.702", "O 2.330 -0.507 -0.770", "O -0.281 0.478 -1.791", "O -0.008 -0.087 0.903", "Si -0.920 0.915 1.673", "F -2.454 0.888 1.229", "F -0.944 0.640 3.246", "F -0.482 2.444 1.530", "H -0.675 -2.593 -0.948", "H 2.725 0.372 -0.695", "H -0.120 0.378 -2.739"], "the reactants' complex": ["O 0.112 -1.099 2.188", "Al 0.034 -1.165 0.436", "O -1.461 -0.410 -0.197", "O 0.086 -2.749 -0.303", "O 1.384 -0.151 -0.089", "Si 1.849 1.184 -0.746", "F 3.184 1.018 -1.602", "F 2.177 2.338 0.307", "F 0.791 1.832 -1.749", "F -1.958 -0.456 -2.494", "O 0.048 1.519 2.883", "O 0.121 -2.172 -3.035", "O -1.650 2.099 0.820", "H -0.519 -1.626 2.698", "H -1.609 0.516 0.132", "H 0.755 -3.376 0.003", "H 0.944 1.861 2.747", "H 0.113 0.545 2.691", "H -1.723 -0.429 -1.386", "H -0.624 -1.535 -2.990", "H 0.195 -2.474 -2.101", "H -1.245 2.745 0.222", "H -1.003 1.989 1.563"], "saddle 1": ["O 2.139 1.575 -2.207", "Al 0.960 0.853 -1.154", "O 1.394 -0.866 -0.692", "O -0.601 0.755 -1.939", "O 0.885 1.593 0.433", "Si 0.744 1.531 2.001", "F 0.516 3.088 2.433", "F 2.046 1.251 2.894", "F -0.585 0.930 2.663", "F 1.040 -0.782 1.713", "O -1.361 -1.852 1.088", "O -2.599 0.275 -0.182", "O -0.285 -2.827 -1.220", "H 3.001 1.813 -1.842", "H 1.317 -0.917 0.350", "H -0.822 1.410 -2.615", "H 0.811 -1.610 -1.036", "H -0.513 -1.467 1.415", "H -1.843 -1.082 0.703", "H -1.890 0.504 -0.841", "H -2.672 1.055 0.389", "H -0.787 -2.575 -0.399", "H -0.895 -2.654 -1.954"], "intermediate 1": ["O -0.772 2.087 2.181", "Al -0.868 0.993 0.828", "O -2.438 0.763 0.079", "O -0.349 -0.681 1.434", "O 0.273 1.450 -0.384", "Si 1.443 0.965 -1.378", "F 1.811 -0.626 -1.564", "F 0.405 0.812 -2.746", "F 2.300 2.085 -2.212", "F 2.678 1.020 -0.159", "O -1.842 -0.723 -2.134", "O 2.221 -0.601 1.972", "O -0.834 -2.516 -0.354", "H -1.420 1.997 2.892", "H -3.188 0.493 0.625", "H -0.504 -1.440 0.778", "H 2.487 0.016 1.253", "H -1.076 -0.210 -2.463", "H -2.179 -0.175 -1.380", "H 0.620 -0.719 1.716", "H 2.416 -0.131 2.797", "H -0.019 -2.920 -0.689", "H -1.167 -1.939 -1.094"], "saddle 2": ["O -0.391 2.885 -0.831", "Al 0.117 1.217 -0.650", "O 1.826 1.215 -0.206", "O 0.074 0.206 -2.097", "O -0.813 0.395 0.676", "Si -2.464 0.376 0.855", "F -2.662 1.063 -0.695", "F -3.361 -0.905 0.368", "F -3.258 1.657 1.494", "F -2.344 -0.310 2.393", "O 2.500 -1.288 0.437", "O 1.191 -2.229 -1.788", "O 0.520 -1.117 2.021", "H -1.341 3.024 -0.945", "H 2.113 1.856 0.459", "H -0.783 0.101 -2.531", "H 2.397 -0.326 0.185", "H 0.770 -1.339 -1.955", "H 1.368 -1.259 1.440", "H 2.124 -1.756 -0.349", "H 1.747 -2.396 -2.563", "H 0.803 -0.699 2.852", "H -0.134 -0.372 1.429"], "intermediate 2": ["O 0.603 -1.733 2.553", "Al -0.161 -1.049 1.143", "O -1.704 -0.334 1.578", "O -0.536 -2.101 -0.214", "O 0.866 0.354 0.483", "Si 2.427 0.230 -0.163", "F 2.421 1.865 -0.521", "F 2.386 -1.414 0.220", "F 3.745 0.418 0.776", "F 2.666 -0.136 -1.732", "O -1.261 -0.569 -2.334", "O -0.432 2.523 0.224", "O -2.586 1.120 -0.552", "H 1.514 -2.039 2.456", "H -1.739 0.216 2.372", "H 0.154 -2.715 -0.499", "H 0.387 1.270 0.385", "H -1.824 -1.097 -2.918", "H -0.990 -1.187 -1.603", "H -0.058 3.083 -0.474", "H -1.278 2.147 -0.150", "H -2.393 0.572 0.252", "H -2.207 0.577 -1.282"], "saddle 3": ["O -0.270 2.808 -1.220", "Al 0.310 1.189 -0.928", "O 2.034 1.269 -0.589", "O 0.038 -0.039 -2.155", "O -0.500 0.461 0.563", "Si -2.181 0.211 0.832", "F -2.424 0.894 -0.681", "F -3.474 -0.767 0.557", "F -2.746 1.483 1.672", "F -1.792 -0.719 2.159", "O 3.167 -0.936 0.400", "O -1.179 -2.081 -0.843", "O 1.158 -0.654 2.183", "H -1.225 2.915 -1.328", "H 2.367 2.040 -0.110", "H -0.720 -1.411 -1.409", "H 2.796 -0.123 -0.045", "H 0.724 -0.184 -2.820", "H 0.796 -1.494 2.504", "H 3.034 -1.657 -0.234", "H -1.971 -2.324 -1.343", "H 1.925 -0.894 1.598", "H 0.134 0.014 1.236"], "intermediate 3": ["O 1.986 0.435 1.073", "Al 1.608 0.198 -0.629", "O 1.487 -1.520 -0.968", "O 2.722 0.937 -1.756", "O -0.005 1.033 -0.816", "Si -1.823 0.659 -0.758", "F -2.016 1.626 -2.124", "F -3.469 0.318 -0.675", "F -1.536 -0.721 -1.668", "F -1.995 1.984 0.271", "O -0.097 0.635 2.680", "O -1.534 -0.357 0.751", "O -0.356 -2.674 0.559", "H 2.809 0.068 1.425", "H 0.107 1.984 -0.974", "H -1.045 0.081 1.522", "H 1.387 -1.786 -1.893", "H 2.898 1.884 -1.678", "H 0.370 -2.347 -0.049", "H -0.260 1.573 2.866", "H -1.145 -1.286 0.644", "H 0.753 0.610 2.149", "H -0.848 -3.334 0.047"], "saddle 4": ["O 0.879 -0.040 -2.237", "Al 0.787 -1.067 -0.826", "O 1.473 -2.631 -1.151", "O 1.475 -0.185 0.564", "O -0.909 -1.277 -0.188", "Si -1.918 -0.482 1.166", "F -3.279 -0.705 0.203", "F -1.594 1.024 0.457", "F -2.806 0.238 2.399", "F -2.096 -2.011 1.864", "O 2.066 2.431 0.182", "O -0.121 2.362 -1.475", "O -0.373 -0.251 2.107", "H -0.223 -0.950 2.763", "H 1.362 -3.329 -0.491", "H 1.787 0.749 0.429", "H 1.311 2.547 -0.450", "H 0.222 1.533 -1.896", "H 2.863 2.611 -0.339", "H 0.673 -0.418 -3.103", "H 0.578 -0.179 1.438", "H -1.419 -1.985 -0.613", "H -0.740 2.015 -0.804"], "intermediate 4": ["O 0.694 -0.102 -2.369", "Al 0.716 -1.106 -0.944", "O 1.415 -2.661 -1.253", "O 1.514 -0.258 0.460", "O -0.965 -1.171 -0.298", "Si -1.912 -0.476 1.199", "F -3.286 -0.621 0.215", "F -2.828 0.138 2.476", "F -1.629 1.094 0.588", "F -2.121 -2.071 1.746", "O 2.206 2.213 -0.021", "O -0.140 2.319 -1.391", "O -0.390 -0.347 2.075", "H -0.260 -1.091 2.680", "H 1.509 -3.285 -0.520", "H 1.844 0.688 0.316", "H 2.209 2.775 0.769", "H 0.146 1.512 -1.885", "H 1.361 2.426 -0.499", "H 1.445 -0.124 -2.977", "H 0.814 -0.235 1.234", "H -1.610 -1.572 -0.901", "H -0.731 1.954 -0.701"], "saddle 5": ["O 0.626 -0.054 -2.354", "Al 0.692 -1.277 -1.096", "O 1.763 -2.564 -1.593", "O 1.411 -0.387 0.352", "O -0.830 -1.781 -0.399", "Si -2.052 -0.117 1.632", "F -3.165 -0.447 0.460", "F -2.860 0.805 2.712", "F -1.532 1.191 0.699", "F -2.445 -1.581 2.364", "O 2.373 2.001 -0.084", "O -0.005 2.362 -1.350", "O -0.450 -0.276 2.166", "H -0.318 -1.047 2.739", "H 1.768 -3.378 -1.072", "H 1.850 0.515 0.218", "H 2.460 2.532 0.723", "H 0.182 1.513 -1.834", "H 1.537 2.314 -0.521", "H 0.486 -0.322 -3.271", "H 0.740 -0.287 1.101", "H -1.621 -1.795 -0.952", "H -0.609 2.079 -0.639"], "the products' complex": ["O 2.599 0.327 0.202", "Al 1.307 1.284 0.901", "O 1.913 2.848 1.371", "O 0.002 1.489 -0.396", "O 0.392 0.383 2.095", "Si -2.691 -1.022 0.319", "F -4.147 -0.700 0.994", "F -3.136 -2.635 0.134", "F -2.357 0.683 0.414", "F -2.575 -0.878 -1.320", "O 1.792 -1.773 -1.272", "O 0.003 -0.104 -2.418", "O -1.381 -1.422 1.215", "H -0.771 -0.705 1.540", "H 1.296 3.488 1.751", "H -0.920 1.322 -0.071", "H 2.525 -2.084 -1.823", "H -0.884 -0.483 -2.283", "H 2.168 -1.034 -0.719", "H 3.340 0.792 -0.211", "H 0.072 0.910 -1.241", "H 0.819 0.121 2.921", "H 0.635 -0.803 -2.103"], "saddle 6": ["O -2.416 2.525 0.635", "Al -1.845 0.993 0.037", "O -1.388 -0.114 1.452", "O -3.173 0.268 -0.827", "O -0.282 1.011 -0.773", "Si 1.988 0.794 0.857", "F 2.679 -0.097 -0.392", "F 3.326 0.800 1.802", "F 2.186 2.148 -0.081", "F 1.049 1.718 1.898", "O 1.070 -0.556 1.322", "O 0.963 -2.780 -0.238", "O 0.115 -1.187 -2.274", "H -1.808 3.056 1.166", "H -1.918 -0.898 1.663", "H -3.003 -0.544 -1.323", "H 1.169 -1.369 0.765", "H 0.655 -2.287 -1.042", "H -0.371 -0.359 1.477", "H -0.752 -1.413 -2.642", "H 1.809 -3.178 -0.494", "H -0.035 -0.350 -1.753", "H -0.016 1.818 -1.235"]}, "run_times": ["search by a learned potential (OrbMol-v2) plus a model of solvation, 6 runs (11 to 23 atoms): 114 to 2,238 s each on 16 vCPUs (AMD EPYC, Intel Xeon).", "convergence of saddles, with the descents to their ends, by B3LYP-D4 in C-PCM water, in PySCF, 7 runs (23 atoms): 271 to 670 s each on 8 vCPUs (AMD EPYC, Intel Xeon).", "relaxation of the lowest candidates by B3LYP-D4 in C-PCM water, in PySCF, 6 runs (23 atoms): 381 to 534 s each on 8 vCPUs (AMD EPYC, Intel Xeon).", "vibrations by B3LYP-D4 in C-PCM water, in PySCF, 13 runs (12 to 23 atoms): 115 to 853 s each on 16 vCPUs (AMD EPYC, Intel Xeon).", "def2-TZVPD single points in PySCF, in four functionals in SMD water, and in ωB97M-V also in C-PCM and a vacuum, 19 runs (2 to 23 atoms): 11 to 1,485 s each on 4 vCPUs (AMD EPYC, Intel Xeon).", "relaxation of the lowest candidates by B3LYP-D4 in C-PCM water, in PySCF, 9 runs (2 to 12 atoms): 12 to 365 s each on 4 vCPUs (AMD EPYC, Intel Xeon).", "vibrations by B3LYP-D4 in C-PCM water, in PySCF, 5 runs (2 to 11 atoms): 7 to 126 s each on 4 vCPUs (AMD EPYC, Intel Xeon).", "search by a learned potential (OrbMol-v2) plus a model of solvation, 3 runs (2 to 9 atoms): 11 to 176 s each on 4 vCPUs (AMD EPYC, Intel Xeon)."]}